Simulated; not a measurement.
{"formula": "BaZn2Sn2", "space_group": "I4/mmm", "property": "Bader charges", "method": {"name": "r²SCAN, with Bader's analysis of the density", "program": "our DFT code", "known_error": "In our tests on over 100 crystals, our DFT code's and VASP's mean charges of an element differed by 0.01 e in the median, and by about 0.3 e at most, in perchlorates, where our DFT code's match a calculation with all the electrons."}, "notes": ["A Bader charge is not an oxidation state: in a salt it's usually smaller, and in an alloy it also counts how the atoms share the space.", "Our own script averages the atoms' charges, and gives any maximum of the density on a bond between two like atoms of a non-metal or metalloid to those atoms.", "Electrons between the atoms, as in an electride, count as an atom's unless the density has a maximum there.", "The values leave out spin–orbit coupling."], "caution": "The crystal's structure or ground state is in some doubt; see the notes after the results.", "values": {"mean_charges_e": {"Ba": 1.28, "Zn": -0.05, "Sn": -0.58}, "mean_basin_volumes_Å3": {"Ba": 28.1, "Zn": 19.8, "Sn": 31.1}}, "structure": {"cell": {"a": 4.813, "c": 11.223}, "sites": [["Ba", "2a", 0, 0, 0], ["Zn", "4d", 0, 0.5, 0.25], ["Sn", "4e", 0, 0, 0.371]], "relaxed_in": "r²SCAN", "starting_structure": "a calculated one from the Open Quantum Materials Database"}, "ground_state": {"method": "r²SCAN", "program": "our DFT code", "energy_above_hull_meV_per_atom": 19, "magnetic_order": "none"}, "notes_on_the_results": {"notes": ["The remaining notes are on the crystal's structure and ground state.", "The crystal lies 19 meV per atom above another structure of this formula, a measured one (COD 7222661) in space group P4/nmm."]}, "run_times": {"this_property": ["Our DFT code, r²SCAN single point with Bader charges (5 atoms, 800 k-points): 28 s on 4 vCPUs (Intel Xeon)."]}}